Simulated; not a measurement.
{"film": "amorphous InGaZnO₄ of low density (5.24 g/cm³)", "atoms_in_a_cell": {"In": 24, "Ga": 24, "Zn": 24, "O": 96}, "method": "Plane-wave PAW calculations in our DFT code, on periodic amorphous cells of about 72 metal atoms, which a learned potential quenched and r²SCAN relaxed. The other methods are single points there, and the nuclei are at rest. DD-PBE0 has 1/ε∞ of exact exchange, and HISS is a double range-separated hybrid. DD-RSH-CAM has Thomas and Fermi's range here, counting the d shells, which isn't fitted to ε(q) as the published method's is. In the gaps that share is 0.307 and that range 1.26 Å⁻¹, while for ε∞ DD-PBE0's share is 1.11 over r²SCAN's ε∞ of the cell. The structures are from the one k-point (¼, ¼, ¼), and the levels and masses from a 2×2×2 mesh that includes Γ. Permittivities are by perturbation theory, with the field on a shifted 2×2×2 mesh. The middle of the smooth cutoff is at 540 eV, or 510 in the hybrids and 570 in TASK, and the ageing's trials were at 330.", "film's_making": "The film is modelled by 8 cubic, periodic and stoichiometric cells of 168 atoms, with no surface and no hydrogen of their own. A learned potential cooled each from a melt, at 10 K/ps from 1,900 to 700 K, in a swollen box that it then released, which left it less dense, with wider voids. r²SCAN relaxed the cells to zero pressure, though a cube keeps a shear stress of about 1 GPa, and aged them: it put a vacancy (neutral, and +2) or a proton at each O, or a hydride beside each metal atom, relaxed, undid that and relaxed again, and kept any form that was over 0.04 eV lower with no O–O or metal–metal bond. A wider search can still find lower ones. A sputtered or ALD film isn't made so, and its structure may differ.", "definitions": "The gap is from the highest filled level to the lowest empty one. The former is a localised tail state, so it isn't a Tauc gap. An edge's zero is the electrostatic potential within 0.5 Å of the O nuclei, less the free atom's, as a mean. It depends on the PAW datasets, so only changes between films in one method mean anything. Those aren't band offsets, since the zero moves with O's neighbours, as a core level does. The mass is the mean of three at the conduction band's minimum, with no carriers. The ions' part is harmonic and at fixed strain, and one soft mode can raise it greatly, so a film's is its cells' median. A metal atom is bonded to each O within 2.65 Å for In, 2.4 for Ga and 2.5 for Zn. The number of atoms that a state is spread over is the inverse of the sum of their shares' squares. Bragg strength is the mean of the three largest |⟨exp(ik·r)⟩|², and crystal-like atoms are counted by Steinhardt's q₆, each for the more ordered of the cations and the anions. A cell that passed 0.35 or 25% was dropped.", "known_errors": "In one cell of InGaZnO₄, Γ alone gave gaps within 0.05 eV (1.1%) of this mesh's in r²SCAN, TASK, HSE06, PBE0, DD-RSH-CAM and G₀W₀, and finer meshes raised r²SCAN's ε∞ by 0.4%. G₀W₀'s gap there, at Γ, was 21% wider from HSE06 than from r²SCAN. Before any ageing, eight cells of InGaZnO₄ that were three times as large had mean gaps at Γ 11 ± 4% narrower in r²SCAN and 7 ± 2% in HSE06 than eight of this size (with standard errors). So the gap isn't converged in size, probably since a larger cell holds a deeper tail state. In r²SCAN those cells were 1.3 ± 0.8% denser, and their mean bonds 0.1 to 0.2% longer. For ten cells drawn at random across the films, r²SCAN in VASP (at 600 eV, with its own PAW datasets) gave gaps at Γ 1.2 to 2.7% narrower than our DFT code's, and pressures of 0.8 to 1.1 GPa, which our DFT code's stiffnesses turn into 0.8 to 1.2% more volume. With harder datasets, at 750 eV and Γ alone, one of them had −0.6 GPa.", "lab_check": "Against measured films, r²SCAN's densities of InGaZnO₄, In₂O₃ and Ga₂O₃ were 2.3% off and the peaks of six bond lengths 0.9% (root mean squares), within our bars of 5 and 2%. Ten measured gaps, of eight compositions from In:Ga:Zn 1:0:1 to Ga₂O₃, were compared with the nearest of ours. On average HSE06's were 21% too narrow, which misses our bar of 15%, r²SCAN's 56%, TASK's 25% and those of G₀W₀ on r²SCAN 6%, while HISS's were 8% too wide, DD-PBE0's 9% and DD-RSH-CAM's 34%. A measured gap is an extrapolated onset, which leaves out the tail states that set these. HSE06's changes with composition were off by 18% of the measured changes (0.14 eV), within our bar of 50%. With no bar set, for InGaZnO₄ and Ga₂O₃ the root of DD-PBE0's ε∞ was 3 to 5% under the refractive index at 620 to 980 nm, and that ε∞ with the ions' part was 1 and 10% over the static permittivity. The masses and edges weren't checked.", "cell": 1, "structure_in_r²SCAN": {"cube's_side_Å": 13.4297, "positions_Å": ["In 9.467 9.832 6.875", "In 7.507 4.284 6.250", "In 4.918 3.352 11.889", "In 11.341 7.705 9.730", "In 9.573 8.236 1.606", "In 7.821 5.216 0.022", "In 13.259 8.094 1.780", "In 12.638 4.846 10.050", "In 3.762 8.733 9.412", "In 11.100 2.839 2.323", "In 5.654 0.338 13.150", "In 2.394 5.944 3.303", "In 1.513 12.729 8.278", "In 12.684 8.716 4.798", "In 1.709 3.682 12.935", "In 6.634 12.774 3.044", "In 0.491 1.317 2.060", "In 11.490 0.286 0.026", "In 8.886 12.819 8.200", "In 8.886 6.903 8.058", "In 0.338 5.517 6.683", "In 0.188 2.250 7.322", "In 12.195 11.506 6.274", "In 7.229 10.033 9.626", "Ga 9.818 5.066 11.093", "Ga 8.682 2.137 13.108", "Ga 11.778 0.983 4.687", "Ga 4.792 10.911 1.685", "Ga 3.589 5.800 6.659", "Ga 2.802 0.854 13.305", "Ga 1.146 3.284 4.225", "Ga 3.541 3.429 2.070", "Ga 12.107 5.548 3.985", "Ga 5.976 6.910 8.355", "Ga 3.344 12.028 11.048", "Ga 6.755 2.620 2.063", "Ga 5.888 0.695 9.673", "Ga 12.026 7.606 12.536", "Ga 8.301 12.773 11.380", "Ga 1.621 9.034 6.458", "Ga 9.622 11.250 1.121", "Ga 4.652 11.704 8.290", "Ga 5.829 1.026 6.449", "Ga 6.633 9.764 4.335", "Ga 4.700 9.210 12.285", "Ga 7.964 7.349 4.702", "Ga 2.631 0.709 5.269", "Ga 6.831 11.654 6.239", "Zn 8.862 5.179 2.905", "Zn 10.550 1.693 10.590", "Zn 2.071 9.486 3.296", "Zn 10.182 10.286 11.903", "Zn 8.179 1.321 4.917", "Zn 7.206 10.372 12.941", "Zn 9.293 0.528 2.477", "Zn 2.879 12.604 2.598", "Zn 4.309 5.963 0.079", "Zn 9.676 10.232 3.973", "Zn 4.482 8.130 5.402", "Zn 10.029 1.931 7.184", "Zn 10.945 4.675 7.319", "Zn 12.399 11.521 2.829", "Zn 2.022 7.587 12.292", "Zn 0.625 0.766 10.896", "Zn 4.626 3.225 4.837", "Zn 1.372 7.216 8.838", "Zn 3.637 5.689 10.435", "Zn 11.997 0.002 8.584", "Zn 6.926 7.232 10.973", "Zn 4.899 3.475 8.234", "Zn 3.643 11.147 5.541", "Zn 12.271 2.963 12.346", "O 12.471 2.410 0.752", "O 7.824 10.942 7.785", "O 6.999 1.836 0.360", "O 5.854 12.764 7.409", "O 9.214 0.908 11.808", "O 9.950 1.565 0.963", "O 6.657 13.162 5.086", "O 0.429 4.960 3.648", "O 11.456 8.970 11.398", "O 2.940 3.903 3.881", "O 5.785 1.802 8.212", "O 3.109 10.687 2.238", "O 12.453 13.156 1.759", "O 8.590 0.750 6.691", "O 5.488 10.472 5.683", "O 2.084 8.901 8.203", "O 11.829 1.423 6.487", "O 0.036 9.854 3.006", "O 5.272 10.065 8.830", "O 13.010 6.691 9.082", "O 2.925 9.349 5.145", "O 10.701 10.416 2.358", "O 5.144 2.919 2.832", "O 11.410 7.901 0.777", "O 8.032 5.532 4.624", "O 13.050 11.976 8.090", "O 4.195 1.540 5.744", "O 10.400 11.670 7.368", "O 3.234 4.808 12.196", "O 7.176 5.638 7.791", "O 2.467 7.265 10.437", "O 6.210 10.700 2.860", "O 0.345 10.207 5.860", "O 9.043 3.817 12.452", "O 10.138 1.505 3.922", "O 1.810 2.990 1.445", "O 0.357 7.663 13.113", "O 11.846 5.550 5.823", "O 1.681 1.721 12.162", "O 5.877 4.982 12.852", "O 6.465 9.111 11.498", "O 4.772 4.389 6.565", "O 5.138 7.006 10.025", "O 3.393 6.537 5.010", "O 8.570 12.247 2.216", "O 7.532 1.256 3.039", "O 10.222 5.741 9.156", "O 2.140 5.695 7.786", "O 10.775 4.716 3.011", "O 0.143 4.260 11.775", "O 8.913 9.753 0.208", "O 6.223 8.009 4.542", "O 1.005 3.613 6.025", "O 3.838 7.734 12.889", "O 1.528 0.699 6.729", "O 4.146 2.152 0.157", "O 3.096 12.575 4.457", "O 12.708 2.264 3.630", "O 5.064 12.823 1.655", "O 11.398 6.221 11.457", "O 3.070 11.608 7.419", "O 8.026 3.877 1.757", "O 11.014 9.842 5.379", "O 12.692 4.081 8.108", "O 4.559 7.359 7.319", "O 3.565 10.143 11.133", "O 8.117 10.663 5.116", "O 1.939 0.072 1.264", "O 0.564 7.533 6.008", "O 8.409 6.221 11.567", "O 9.381 3.711 6.970", "O 1.748 12.597 10.364", "O 12.174 1.038 11.654", "O 10.344 0.825 8.919", "O 10.434 11.939 13.049", "O 8.729 8.530 3.473", "O 0.150 1.134 9.069", "O 4.580 12.743 9.820", "O 3.786 12.872 12.598", "O 6.685 2.564 5.532", "O 12.143 12.622 4.519", "O 1.704 1.519 3.889", "O 8.686 7.919 6.279", "O 1.714 7.719 2.538", "O 5.755 1.519 11.303", "O 3.510 5.247 1.635", "O 7.374 7.991 9.062", "O 10.075 8.635 8.499", "O 5.430 10.102 0.239", "O 7.110 12.320 12.678", "O 11.034 3.594 10.778", "O 7.512 13.210 9.751", "O 12.079 7.306 3.416", "O 4.488 4.055 9.937", "O 8.567 6.488 1.440", "O 8.777 11.030 10.765"], "greatest_shear_stress_from_being_held_cubic_GPa": 1.1}, "network_in_r²SCAN": {"percent_of_atoms_by_their_number_of_bonds": {"In": {"4": 8, "5": 75, "6": 17}, "Ga": {"4": 79, "5": 21}, "Zn": {"3": 12, "4": 79, "5": 8}, "O": {"3": 69, "4": 31}}, "bonds'_quartiles_Å": {"In–O": [2.081, 2.121, 2.196], "Ga–O": [1.833, 1.861, 1.9], "Zn–O": [1.924, 1.97, 2.034]}, "percent_of_linked_polyhedra_that_share": {"a corner": 82, "an edge": 18, "a face": 0}, "radius_of_a_cell's_widest_void_to_the_nuclei_Å": 3.3, "Bragg_strength": 0.14, "percent_of_crystal-like_atoms": 2, "mean_Bader_charges_e": {"In": 1.94, "Ga": 1.94, "Zn": 1.31, "O": -1.3}}, "edge_states_in_HSE06": {"highest_filled": {"atoms_that_it_is_spread_over": 18, "percent_on": {"In": 2, "Ga": 1, "Zn": 15, "O": 82}}, "lowest_empty": {"atoms_that_it_is_spread_over": 144, "percent_on": {"In": 22, "Ga": 12, "Zn": 15, "O": 51}}}, "warnings_on_these_values": ["permittivities: soft_polar_mode"], "values": {"gap, in eV": {"r²SCAN": 1.51, "TASK": 2.54, "HSE06": 2.66, "HISS": 3.55, "DD-PBE0": 3.92, "DD-RSH-CAM": 4.72, "G₀W₀ on r²SCAN": 3.25}, "valence edge against a reference at the O atoms, in eV": {"r²SCAN": -10.2, "TASK": -10.69, "HSE06": -11.06, "HISS": -12.07, "DD-PBE0": -11.89, "DD-RSH-CAM": -12.72}, "conduction edge against a reference at the O atoms, in eV": {"r²SCAN": -8.7, "TASK": -8.16, "HSE06": -8.4, "HISS": -8.52, "DD-PBE0": -7.97, "DD-RSH-CAM": -8.01}, "electron's effective mass, in m₀": {"r²SCAN": 0.273, "TASK": 0.335, "HSE06": 0.298}, "optical permittivity ε∞": {"r²SCAN": 3.63, "DD-PBE0": 3.22}, "ions' part of the static permittivity": {"r²SCAN": 6.8}, "density, in g/cm³": {"r²SCAN": 5.17}, "mean In–O bond, in Å": {"r²SCAN": 2.149}, "mean Ga–O bond, in Å": {"r²SCAN": 1.878}, "mean Zn–O bond, in Å": {"r²SCAN": 1.986}, "mean number of bonds of In": {"r²SCAN": 5.08}, "mean number of bonds of Ga": {"r²SCAN": 4.21}, "mean number of bonds of Zn": {"r²SCAN": 3.96}, "mean number of bonds of O": {"r²SCAN": 3.31}}, "ageing_in_r²SCAN": {"trials": 569, "of_which_lowered_the_cell": 6, "lower_forms_taken": 4, "each_cell's_fall_in_energy_eV": [0.6], "like_trials_afterwards_at_random_sites": 24, "falls_of_over_0.04_eV_in_those": []}, "note_on_the_runs": "A run of the ageing, or of its test, holds dozens to hundreds of relaxations, of which only the longest gives the steps and atoms below. A figure in a warning there is one run's.", "run_times": ["anneals by molecular dynamics, and relaxations with a learned potential, and not DFT, 7 runs (168 atoms): 190 to 1,215 s each on one shared H100.", "r²SCAN relaxation of the atoms and the volume, in our DFT code, 3 runs (168 atoms): 12 to 17 s each on one H200.", "r²SCAN relaxations that age the cell, in our DFT code, 2 runs (169 atoms): 1,124 to 1,210 s each on one H200.", "permittivities by perturbation theory, in r²SCAN and then DD-PBE0, in our DFT code (168 atoms): 214 s on one H200.", "single points in r²SCAN, TASK, HSE06, HISS, DD-PBE0, DD-RSH-CAM, with the search for lower states, in our DFT code (168 atoms): 213 s on one H200.", "G₀W₀ on r²SCAN, in our DFT code (168 atoms): 47 s on one H200.", "effective masses by perturbation theory, in r²SCAN, TASK and HSE06, in our DFT code (168 atoms): 23 s on one H200.", "r²SCAN relaxations that test the cell's ageing, in our DFT code (167 atoms): 107 s on one H200."]}